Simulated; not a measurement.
{"formula": "Ti2Pd3Sb", "space_group": "C2/m", "property": "Mössbauer parameters", "of": {"nucleus": "121Sb"}, "method": {"name": "r²SCAN", "program": "dft", "known_error": "In our tests its isomer shifts missed 16 measured ones by 0.5 mm/s on average, and its quadrupole couplings missed 83 measured ones of various elements, three of them Sb's, by 10% in the median."}, "notes": ["The parameters are for atoms at rest. Velocities are for the γ ray of 37.13 keV. The coupling is eQVzz, for the ground level's tabulated quadrupole moment Q of −543 mb (Stone, IAEA, INDC(NDS)-0833, 2021).", "The hyperfine field rests on the calculated magnetic order, leaves out its orbital and dipolar parts, and isn't given as a value. At Sb in Pd₂MnSb it was 15% too large (Phys. Rev. C 13, OSTI 7362589).", "The isomer shift is against InSb, from the density at the nucleus by a straight line that is fitted to the measured shifts of 16 sites. In our tests that line put InSb itself at +0.47 mm/s, and not at zero. How well it ranks similar crystals hasn't been tested.", "Spin–orbit coupling is left out, which can move the gradients at and beside Sb. In our tests it moved some heavy elements' by next to nothing, and Bi's in Bi₂Se₃ by over half.", "The gradients are those of the magnetic state, whose order, uneven filling of the orbitals or slight distortion can give a site a gradient or an asymmetry that the structure's symmetry forbids.", "The remaining notes are on the crystal's structure and ground state.", "r²SCAN can give a metal moments that are too large, or that the real one lacks, and can choose the wrong order."], "caution": "The crystal's structure or ground state is in some doubt; see the notes after the results.", "values": {"sites": {"Sb": {"isomer_shift_mm_per_s": 1.94, "quadrupole_coupling_mm_per_s": -9.8, "Vzz_1e21_V_per_m2": 22.3, "asymmetry": 0.2, "Vzz_axis": "at 51° to its shortest bond (to Pd)", "contact_hyperfine_field_T": null}}}, "structure": {"cell": {"a": 8.772, "b": 4.049, "c": 11.489, "beta": 106.09}, "sites": [["Ti", "2a", 0, 0, 0], ["Ti", "2c", 0, 0, 0.5], ["Ti", "4i", 0.3318, 0, 0.34], ["Pd", "4i", 0.0052, 0, 0.7416], ["Pd", "4i", 0.3297, 0, 0.0819], ["Pd", "4i", 0.338, 0, 0.5742], ["Sb", "4i", 0.3381, 0, 0.8304]], "relaxed_in": "r²SCAN", "starting_structure": "a calculated one from the Alexandria database"}, "ground_state": {"method": "r²SCAN", "program": "dft", "energy_above_hull_meV_per_atom": 112, "magnetic_order": "ferromagnetic", "kind_of_order_is_decided_in_this_method": false}, "notes_on_the_results": {"notes": ["At Sb the calculation gives a contact hyperfine field of −3.9 T, counted as positive along the crystal's net spin moment.", "By Löwdin's projections, Sb's valence shell holds 1.56 s and 3.72 p electrons, of which the p orbital along the axis of Vzz holds 1.13 electrons, and the two across it 1.29 each on average. These counts move charge from anions to cations, so they compare only between sites with like neighbours, and to about 0.03 electron. In our tests an imbalance of under 0.2 electron followed the gradient poorly. In a few test crystals an s electron was worth about −19 mm/s of shift, and a p electron +1.", "The remaining notes are on the crystal's structure and ground state.", "The magnetic order is undecided, since the lowest states are too close to rank with confidence."]}, "run_times": {"this_property": ["r²SCAN single point with electric field gradients, 2 runs (12 atoms, spin-polarised): 2.6 min (540 k-points) and 3.7 min (1,080 k-points) on 16 vCPUs (Intel Xeon).", "r²SCAN single point (12 atoms, 576 k-points, spin-polarised): 61 s on 16 vCPUs (AMD EPYC).", "Together these used 2.0 vCPU-hours."]}}